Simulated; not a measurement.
{"formula": "GaSb0.622As0.378", "space_group": "F-43m", "property": "random alloy", "of": {"alloy": "GaSb1-xAsx", "x": 0.378}, "method": {"name": "r²SCAN+rVV10 on a special quasirandom cell of 90 atoms, at 0 K and without the entropy of mixing; the gap is HSE06's without spin–orbit coupling, self-consistent on one k-point, plus what a dense mesh adds in the end members, and with degenerate band edges averaged", "program": "The DFT code, and icet 4.0 for the arrangement", "known_error": "In our tests on 14 alloys of tetrahedral semiconductors, the gap (with spin–orbit coupling, where that was calculated) was on average 0.2 eV narrower than the measured one (mostly at low temperature); outside the nitrides the bowing was on average 0.1 eV off, and usually too small; and six alloys' interaction parameters lay on average 0.03 eV from those fitted to phase diagrams, usually above."}, "notes": ["The distances are means over each shared site's 4 nearest atoms.", "Our list of phases has no other structure of this formula, so none was compared."], "structure": {"cell": {"a": 5.932}, "sites": [["Ga", "4a", 0, 0, 0], [{"Sb": 0.622, "As": 0.378}, "4c", 0.25, 0.25, 0.25]], "relaxed_in": "r²SCAN+rVV10", "starting_structure": "one between the relaxed GaSb and GaAs, both begun in the structure of GaSb, which is a calculated one from the Materials Project"}, "values": {"band_gap_eV": 0.83, "band_gap_with_spin_orbit_eV": 0.66, "gap_type": "direct", "valence_top_at": "Γ", "conduction_bottom_at": "Γ", "gaps_to_the_conduction_edge_at_other_points_eV": {"L": 1.14}, "bowing_at_this_x_eV": 1.13, "end_members_gaps_in_this_structure_eV": {"GaSb": 0.87, "GaAs": 1.45}, "mixing_energy_meV_per_atom": 23.5, "interaction_parameter_eV_per_shared_site": 0.2, "formation_energy_eV_per_atom": -0.272, "density_g_per_cm3": 5.53, "volume_Å3_per_atom": 26.1, "volume_above_vegards_law_percent": 0.1, "mean_nearest_neighbour_distances_Å": {"Ga–Sb": 2.62, "Ga–As": 2.48}}, "ground_state": {"method": "r²SCAN+rVV10", "program": "dft", "energy_above_hull_meV_per_atom": 23}, "notes_on_the_results": {"notes": ["The gap with spin–orbit coupling is HSE06's, less the 0.17 eV that the coupling takes from r²SCAN+rVV10's gap in this cell.", "The structure is the supercell's average, in GaSb's symmetry, and the atoms lie up to 0.22 Å from its sites. A learned potential took the relaxation's first steps, and DFT finished it.", "The formation energy is relative to α-Ga, grey As and rhombohedral Sb."]}, "run_times": {"this_property": ["r²SCAN+rVV10 single point, 7 runs (2 atoms): from 2 s (6×6×6 k-mesh) to 8 s (9×9×9 k-mesh) on 4 vCPUs, summing to 36 s.", "r²SCAN+rVV10 relaxation, 2 runs (2 atoms, 7×7×7 k-mesh, 4 steps): 6 to 8 s each on 4 vCPUs.", "r²SCAN+rVV10 relaxation (90 atoms, 2×2×2 k-mesh, 4 steps): 9.9 min on 16 vCPUs (AMD EPYC).", "r²SCAN+rVV10 single point with band energies, 6 runs (2 atoms): from 2 s (6×6×6 k-mesh, bands at 68 k-points) to 14 s (7×7×7 k-mesh, bands at 83 k-points) on 4 vCPUs, summing to 29 s.", "r²SCAN+rVV10 single point with band energies (90 atoms, 1 k-point, bands at 9 k-points): 6.7 min on 16 vCPUs (AMD EPYC).", "r²SCAN+rVV10+SOC single point with band energies, 4 runs (2 atoms): from 7 s (6×6×6 k-mesh, bands at 8 k-points) to 12 s (6×6×6 k-mesh, with a search for the band edges) on 4 vCPUs, summing to 36 s.", "r²SCAN+rVV10+SOC single point with band energies (90 atoms, 1 k-point, bands at 1 k-point): 23 min on 32 vCPUs (AMD EPYC).", "The learned potential PET-MAD, relaxations of the shaken end members, with the choice of their supercell (90 atoms): 40 s on 4 vCPUs (AMD EPYC).", "HSE06 single point with band energies, 4 runs (2 atoms, bands at 4 k-points): from 9 s to 22 s (both of those: 7×7×7 k-mesh) on 16 vCPUs (AMD EPYC), summing to 51 s.", "icet and the learned potential PET-MAD, search for a special quasirandom structure, and its relaxation to start DFT from (90 atoms): 39 s on 4 vCPUs (AMD EPYC).", "HSE06 single point with unfolded bands (90 atoms, 1 k-point, bands at 3 k-points): 45 min on 32 vCPUs (Intel Xeon).", "Together these used 41 vCPU-hours.", "Of these, the runs added for a random alloy's supercell used 41 vCPU-hours.", "Its runs, timed or not, include those on its pure end members."]}}